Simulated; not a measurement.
{"formula": "BiMnSbO6", "space_group": "P4_2nm", "property": "Mössbauer parameters", "of": {"nucleus": "121Sb"}, "method": {"name": "r²SCAN", "program": "dft", "known_error": "In our tests its isomer shifts missed 16 measured ones by 0.5 mm/s on average, and its quadrupole couplings missed 83 measured ones of various elements, three of them Sb's, by 10% in the median."}, "notes": ["The parameters are for atoms at rest. Velocities are for the γ ray of 37.13 keV. They are calculated without the U, on the structure and in the magnetic order that r²SCAN+U gave. The coupling is eQVzz, for the ground level's tabulated quadrupole moment Q of −543 mb (Stone, IAEA, INDC(NDS)-0833, 2021).", "The hyperfine field rests on the calculated magnetic order, leaves out its orbital and dipolar parts, and isn't given as a value. At Sb in Pd₂MnSb it was 15% too large (Phys. Rev. C 13, OSTI 7362589).", "The isomer shift is against InSb, from the density at the nucleus by a straight line that is fitted to the measured shifts of 16 sites. In our tests that line put InSb itself at +0.47 mm/s, and not at zero. How well it ranks similar crystals hasn't been tested.", "Spin–orbit coupling is left out, which can move the gradients at and beside Bi and Sb. In our tests it moved some heavy elements' by next to nothing, and Bi's in Bi₂Se₃ by over half.", "The gradients are those of the magnetic state, whose order, uneven filling of the orbitals or slight distortion can give a site a gradient or an asymmetry that the structure's symmetry forbids.", "The remaining notes are on the crystal's structure and ground state.", "r²SCAN+U can choose the wrong magnetic order, or give one to a crystal that really has none."], "caution": "The crystal's structure or ground state is in some doubt; see the notes after the results.", "values": {"sites": {"Sb": {"isomer_shift_mm_per_s": 7.23, "quadrupole_coupling_mm_per_s": -2.6, "Vzz_1e21_V_per_m2": 5.93, "asymmetry": 0.02, "Vzz_axis": "at right angles to c", "contact_hyperfine_field_T": null}}}, "structure": {"cell": {"a": 4.773, "c": 9.79}, "sites": [["Bi", "2a", 0, 0, 0], ["Mn", "2a", 0, 0, 0.3298], ["Sb", "2a", 0, 0, 0.6659], ["O", "4c", 0.1844, 0.1844, 0.5053], ["O", "4c", 0.197, 0.197, 0.8219], ["O", "4c", 0.2056, 0.2056, 0.1691]], "relaxed_in": "r²SCAN+U (U = 1.7 eV on Mn)", "starting_structure": "a calculated one from the Alexandria database"}, "ground_state": {"method": "r²SCAN+U", "program": "dft", "energy_above_hull_meV_per_atom": 158, "magnetic_order": "antiferromagnetic", "kind_of_order_is_decided_in_this_method": false}, "notes_on_the_results": {"notes": ["At Sb the calculation gives a contact hyperfine field of size 8.2 T.", "By Löwdin's projections, Sb's valence shell holds 1.03 s and 1.76 p electrons, of which the p orbital along the axis of Vzz holds 0.58 electrons, and the two across it 0.59 each on average. These counts move charge from anions to cations, so they compare only between sites with like neighbours, and to about 0.03 electron. In our tests an imbalance of under 0.2 electron followed the gradient poorly. In a few test crystals an s electron was worth about −19 mm/s of shift, and a p electron +1.", "The remaining notes are on the crystal's structure and ground state.", "The crystal lies 158 meV per atom above another structure of this formula, one built by analogy with a form of BiMnTeO₆, in space group P-31c.", "The electrons with a U may settle in several states, and this is the lowest that a search found in this cell.", "The crystal comes out as a metal with its U, which suits insulators: a U favours moments, and an order of charges or orbitals that would open a gap can be missed."]}, "run_times": {"this_property": ["r²SCAN single point (36 atoms, 32 k-points, spin-polarised): 1.8 min on 4 vCPUs (AMD EPYC).", "r²SCAN single point, 2 runs (36 atoms, 243 k-points, spin-polarised): 1.9 to 2.3 min each on 16 vCPUs (AMD EPYC).", "r²SCAN single point with electric field gradients, 2 runs (36 atoms, spin-polarised): 62 s (147 k-points) and 1.8 min (243 k-points) on 16 vCPUs (AMD EPYC).", "Together these used 2.0 vCPU-hours."]}}